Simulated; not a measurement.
{"formula": "Ca5Ni4", "space_group": "C2/m", "property": "electric field gradients and quadrupole couplings", "method": {"name": "r²SCAN", "program": "our DFT code", "known_error": "In our tests on 74 crystals, 83 quadrupole couplings of various elements lay typically 10% from the measured ones, and within 25% four times in five, though small ones can be far off."}, "notes": ["The gradients are for atoms at rest. Vzz is the tensor's principal value of largest size. A coupling is the size of eQVzz/h, for the isotope's tabulated quadrupole moment Q (Stone, IAEA, INDC(NDS)-0833, 2021). A site's number counts its element's sites in the structure's order."], "caution": "Some of these results are doubtful; see the notes after them.", "structure": {"cell": {"a": 10.719, "b": 4.222, "c": 9.728, "beta": 110.44}, "sites": [["Ca", "2a", 0, 0, 0], ["Ca", "4i", 0.1092, 0, 0.398], ["Ca", "4i", 0.2359, 0, 0.8203], ["Ni", "4i", 0.4186, 0, 0.387], ["Ni", "4i", 0.4534, 0, 0.1702]], "relaxed_in": "r²SCAN", "starting_structure": "a calculated one from the Alexandria database"}, "values": {"sites": {"Ca1": {"Vzz_1e21_V_per_m2": 4.16, "asymmetry": 0.68, "Vzz_axis": "at 89° to its shortest bond (to Ni)", "isotope": "43Ca", "quadrupole_coupling_size_MHz": 4.1, "highest_NQR_line_MHz": 0.837}, "Ca2": {"Vzz_1e21_V_per_m2": -1.54, "asymmetry": 0.94, "Vzz_axis": "along b", "isotope": "43Ca", "quadrupole_coupling_size_MHz": 1.52, "highest_NQR_line_MHz": 0.294}, "Ca3": {"Vzz_1e21_V_per_m2": 1.55, "asymmetry": 0.08, "Vzz_axis": "at 64° to its shortest bond (to Ni)", "isotope": "43Ca", "quadrupole_coupling_size_MHz": 1.53, "highest_NQR_line_MHz": 0.327}, "Ni1": {"Vzz_1e21_V_per_m2": 2.02, "asymmetry": 0.42, "isotope": "61Ni", "quadrupole_coupling_size_MHz": 7.9, "highest_NQR_line_MHz": 4.07}, "Ni2": {"Vzz_1e21_V_per_m2": -2.8, "asymmetry": 0.14, "isotope": "61Ni", "quadrupole_coupling_size_MHz": 11.0, "highest_NQR_line_MHz": 5.5}}}, "ground_state": {"method": "r²SCAN", "program": "our DFT code", "energy_above_hull_meV_per_atom": 76, "magnetic_order": "none"}, "notes_on_the_results": {"notes": ["The gradient at Ni1 and Ni2 is less sure than the known error says. In our repeats of gradients over 0.3 × 10²¹ V/m² that passed our other checks, our DFT code's and VASP's sizes differed by over a quarter at 17 of 48 sites of Ni and 12 of 44 of Ir, against 4% of all others.", "At Ni1 and Ni2, a coarser mesh of k-points may change the gradient by up to a quarter, or by 0.04 × 10²¹ V/m² where it is small.", "Where the asymmetry is near 1, Vzz's sign and axis say little."]}, "run_times": {"this_property": ["Our DFT code, r²SCAN single point with electric field gradients, 2 runs (9 atoms): 20 s (960 k-points) and 39 s (1,920 k-points) on 16 vCPUs (AMD EPYC)."]}}